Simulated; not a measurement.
{"formula": "YPd3Ge2", "space_group": "P6_3/mmc", "property": "plasma frequency and Fermi velocity", "method": {"name": "r²SCAN", "program": "The DFT code and BoltzTraP2 26.3.1", "known_error": "In our tests on 28 metals, its plasma frequencies missed the measured ones by 13% in the median and were mostly too high, most of all in the magnets Fe and FeSn, at 1.7 and 2.6 times the measured."}, "notes": ["BoltzTraP2 interpolated the bands from 81 irreducible k-points. The sums over the Fermi surface are at 300 K, without spin–orbit coupling. The plasma frequency is Drude's, unscreened. All electrons are taken to have one mean free path λ, which isn't calculated. Correlations that make electrons heavier are left out."], "caution": "The crystal's structure or ground state is in some doubt; see the notes after the results.", "values": {"plasma_frequency_eV": 5.24, "rms_fermi_velocity_1e5_m_per_s": 6.67, "resistivity_times_mean_free_path_1e-16_ohm_m2": 12.9, "lowest_plasma_frequency_eV": 2.89, "highest_plasma_frequency_eV": 6.08, "resistivity_times_mean_free_path_along_best_axis_1e-16_ohm_m2": 9.91, "resistivity_times_mean_free_path_along_worst_axis_1e-16_ohm_m2": 32.9}, "structure": {"cell": {"a": 4.306, "c": 13.038}, "sites": [["Y", "2b", 0, 0, 0.25], ["Pd", "2a", 0, 0, 0], ["Pd", "4f", "1/3", "2/3", 0.0917], ["Ge", "4f", "1/3", "2/3", 0.6119]], "relaxed_in": "r²SCAN", "starting_structure": "a calculated one from the Alexandria database"}, "ground_state": {"method": "r²SCAN", "program": "dft", "energy_above_hull_meV_per_atom": 60, "magnetic_order": "none"}, "notes_on_the_results": {"notes": ["The plasma frequency is 6.08 eV in the ab plane and 2.89 along c, with a root mean square of 5.24. On their own k-mesh, these sums have 0.41 states per eV and atom at the Fermi level.", "The resistivity times λ is 9.91 × 10⁻¹⁶ Ω m² in the ab plane and 32.9 along c, with a harmonic mean of 12.9.", "The remaining notes are on the crystal's structure and ground state.", "The crystal lies 60 meV per atom above another structure of this formula, one from Alexandria in space group C2/m."]}, "run_times": {"this_property": ["r²SCAN single point with band energies (12 atoms, 243 k-points, bands at 48 k-points): 18 s on 4 vCPUs (Intel Xeon).", "r²SCAN single point with band energies, 2 runs (12 atoms, 243 k-points): 8 s (bands at 81 k-points) and 26 s (bands at 320 k-points) on 16 vCPUs (Intel Xeon).", "BoltzTraP2, band interpolation and Boltzmann transport, 2 runs (12 atoms, 9 bands): 7 s (81 irreducible k-points) and 8 s (48 irreducible k-points) on 4 vCPUs (AMD EPYC).", "Together these used 11 vCPU-minutes."]}}